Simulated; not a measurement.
{"formula": "Al2GeO4(OH)2", "space_group": "C2/c", "property": "Bader charges", "method": {"name": "r²SCAN, with Bader's analysis of the density", "program": "our DFT code", "known_error": "In our tests on over 100 crystals, our DFT code's and VASP's mean charges of an element differed by 0.01 e in the median, and by about 0.3 e at most, in perchlorates, where our DFT code's match a calculation with all the electrons."}, "notes": ["A Bader charge is not an oxidation state: in a salt it's usually smaller, and in an alloy it also counts how the atoms share the space.", "Our own script averages the atoms' charges, and gives any maximum of the density on a bond between two like atoms of a non-metal or metalloid to those atoms.", "The remaining notes are on the crystal's structure and ground state.", "The gap in r²SCAN is typically 20 to 30% too narrow, by our tests."], "values": {"mean_charges_e": {"Al": 2.6, "Ge": 2.51, "O": -1.49, "H": 0.62}, "mean_basin_volumes_Å3": {"Al": 3.2, "Ge": 7.6, "O": 13.5, "H": 1.5}}, "structure": {"cell": {"a": 5.324, "b": 8.405, "c": 8.954, "beta": 102.29}, "sites": [["Al", "8f", 0.0774, 0.134, 0.4139], ["Ge", "4e", 0, 0.778, 0.25], ["O", "8f", 0.0701, 0.0921, 0.91], ["O", "8f", 0.0955, 0.3492, 0.4594], ["O", "8f", 0.2284, 0.1552, 0.2376], ["H", "8f", 0.0664, 0.4039, 0.0505]], "relaxed_in": "r²SCAN", "starting_structure": "a calculated one from the Materials Project"}, "ground_state": {"method": "r²SCAN", "program": "our DFT code", "energy_above_hull_meV_per_atom": 7, "magnetic_order": "none"}, "run_times": {"this_property": ["Our DFT code, r²SCAN single point with Bader charges (22 atoms, 196 k-points): 7 s on 16 vCPUs (Intel Xeon)."]}}